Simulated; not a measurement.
{"material": "P6₃/mmc Ru(0001) on P6₃/mmc Ti₂AlN(0001)", "family": "joints between two conductors", "design": {"substrate": "Ti2AlN", "film": "Ru", "fit": 1}, "method": "One abrupt interface between two stoichiometric slabs in vacuum, at 0 K, with the film strained to the substrate. Indices are on the axes of each space group's standard setting. Each crystal was relaxed beforehand in r²SCAN+rVV10 in VASP. The learned potential PET-MAD ranked its faces and endings, and with D3 chose the arrangement, and but for magnetic metals and some other magnets set the film's thinning and inner displacements and each slab's far face, which DFT holds as they are. r²SCAN+rVV10 in our DFT code (PAW, 480 eV, dipole correction) relaxed up to 6 Å on each side of the interface, and the same atoms of each slab alone, for up to three pairs of endings. The values are those of the pair with the highest work of separation less the cost of its two cuts, which is the potential's less what the bare slabs gain in DFT.", "check_against_measurements": {"summary": "The works were compared with published values for 30 pairs. The 6 pairs of solid elements, whose values rest on estimated surface energies, were 0.27 J/m² off (root mean square), but the 24 of a metal on a carbide, nitride or boride, mostly measured as liquid drops and then raised by 28% (the median by which the solid metals' calculated surface energies exceed their liquids' measured surface tensions), were 1.3 J/m² too high on average, and their differences hardly beat predicting none (1.15 against 1.26 J/m²). The work functions of 41 faces, nearly all of elements, were 0.31 eV off, and 0.11 eV too low on average. Works between other compounds, and the distance, are unchecked. About a fifth of the library was added after this comparison: most of its magnets, ordered alloys and semimetals, every crystal of over 24 atoms, and those with Pr, Nd or a noble gas.", "properties": {"work of separation": {"bar": "missed, with an error in a change of 1.18 J/m², against a bar of 0.45 and 1.44 for predicting no change", "least_change_taken_as_resolved": "1.45 J/m²"}, "contact potential": {"bar": "missed, with an error in a change of 0.41 eV, against a bar of 0.30 and 0.82 for predicting no change", "least_change_taken_as_resolved": "0.45 eV"}}}, "warnings": ["Nothing tests how far the two crystals would react in time, or whether this interface could be grown. Other faces, endings or oxygen contents can give very different values."], "substrate": {"formula": "Ti2AlN", "space_group": "P6_3/mmc", "lattice_lengths_A": [2.975, 2.975, 13.605], "face": "(0001)", "cells_in_the_ending": 1, "outer_planes_before_relaxing": "Ti, N at 1.2 Å, Ti at 2.3 Å", "on_the_relaxed_bare_face": "each element's outermost atom lies at a depth of 0.0 Å for Ti, 1.1 Å for N and 4.5 Å for Al", "bare_work_function_eV": 4.87}, "film": {"formula": "Ru", "space_group": "P6_3/mmc", "lattice_lengths_A": [2.699, 2.699, 4.267], "face": "(0001)", "cells_in_the_ending": 1, "outer_planes_before_relaxing": "Ru, Ru at 2.1 Å", "note": "The lattice lengths are the unstrained crystal's, and the bare levels the strained film's.", "bare_work_function_eV": 5.29}, "fit": "4 cells of Ru(0001) on 3 of Ti₂AlN(0001), with [2-1-10] along [1-100], in 23.0 Å² and 48 atoms; the film is strained by −4.5% and −4.5% in the plane and +2.2% along its normal", "values": {"work_of_separation_J_per_m2": 5.96, "shortest_distance_across_A": 2.45, "contact_potential_eV": 0.41}, "standard_errors": {}, "definitions": {"work_of_separation_J_per_m2": "The energy to part the interface into two relaxed slabs, with the film still strained.", "shortest_distance_across_A": "The shortest distance between an atom of the substrate and one of the film.", "contact_potential_eV": "The film's work function less the substrate's, on the bare faces that join."}, "search": ["the learned potential PET-MAD, with D3's dispersion, relaxed 32 placings of 2 pairs of endings, and has a work of separation of 6.14 J/m² for this one", "Ti₂AlN ends, before relaxing and in one cell of its face, in Ti, N at 1.2 Å, Ti at 2.3 Å", "Ru ends, before relaxing and in one cell of its face, in Ru, Ru at 2.1 Å"], "other_endings": [], "bonding": "shortest distance across 2.45 Å (Ru–Ti, the film's atom first); contacts within 1.17 times their covalent radii and 0.7 Å of both atoms' shortest: Ru–Ti 39.1 per nm² at 2.45–3.15 Å", "structure": {"cell_A": [[0.0, 5.153, 0.0], [-4.463, -2.577, 0.0], [0.0, 0.0, 38.4]], "symbols": "Al Ti N Ti Al Ti N Ti Al Ti N Ti Al Ti N Ti Al Ti N Ti Al Ti N Ti Ru Ru Ru Ru Ru Ru Ru Ru Ru Ru Ru Ru Ru Ru Ru Ru Ru Ru Ru Ru Ru Ru Ru Ru", "substrate_atoms": 24, "positions_from_the_learned_potential_A": [[-2.97, 1.71, 7.01], [-1.49, 0.86, 9.23], [-2.98, 0.0, 10.41], [-2.98, 1.72, 11.57], [-1.49, 0.86, 13.77], [-2.97, 1.71, 15.98], [-2.98, -0.0, 17.15], [-1.46, 0.84, 18.31], [-4.46, -0.86, 7.01], [-2.98, 3.43, 9.23], [-0.0, 0.0, 10.41], [-0.0, 1.72, 11.57], [-2.98, -1.72, 13.77], [-4.46, -0.86, 15.98], [-0.0, 5.15, 17.09], [-3.0, 3.41, 18.31], [-1.49, 4.29, 7.01], [-0.0, 3.43, 9.23], [-1.49, 2.58, 10.41], [-1.49, -0.86, 11.57], [-0.0, 3.44, 13.77], [-1.49, 4.29, 15.98], [-1.49, 2.57, 17.15], [-0.01, 3.47, 18.31], [-0.74, 3.86, 31.39], [-4.46, -0.0, 29.27], [-0.74, 3.86, 27.09], [-4.46, -0.01, 24.92], [-0.72, 3.85, 22.75], [-4.45, -0.1, 20.59], [-0.74, 1.29, 31.39], [-4.46, 2.57, 29.27], [-0.74, 1.29, 27.09], [-4.46, 2.58, 24.91], [-0.76, 1.28, 22.76], [-4.46, 2.58, 20.56], [-2.97, 2.57, 31.39], [-2.22, 1.29, 29.27], [-2.97, 2.58, 27.09], [-2.23, 1.29, 24.92], [-2.97, 2.6, 22.76], [-2.31, 1.33, 20.59], [-2.97, -0.0, 31.39], [-2.22, 3.86, 29.27], [-2.97, -0.0, 27.09], [-2.22, 3.87, 24.92], [-2.97, 0.0, 22.75], [-2.15, -1.23, 20.58]], "relaxed_positions_A": [[-2.97, 1.71, 7.01], [-1.49, 0.86, 9.23], [-2.98, 0.0, 10.41], [-2.98, 1.72, 11.57], [-1.49, 0.86, 13.77], [-2.97, 1.71, 16.01], [-2.98, 0.0, 17.18], [-1.45, 0.85, 18.34], [-4.46, -0.86, 7.01], [-2.98, 3.43, 9.23], [-0.0, 0.0, 10.41], [-0.0, 1.72, 11.57], [-2.98, -1.72, 13.77], [-4.46, -0.85, 16.01], [-0.0, 5.15, 17.12], [-3.01, 3.41, 18.34], [-1.49, 4.29, 7.01], [-0.0, 3.43, 9.23], [-1.49, 2.58, 10.41], [-1.49, -0.86, 11.57], [0.0, 3.44, 13.77], [-1.5, 4.29, 16.01], [-1.49, 2.58, 17.17], [-0.01, 3.47, 18.34], [-0.73, 3.86, 31.47], [-4.45, -0.0, 29.34], [-0.73, 3.86, 27.16], [-4.45, -0.01, 24.96], [-0.72, 3.84, 22.81], [-4.43, -0.09, 20.59], [-0.73, 1.28, 31.47], [-4.45, 2.57, 29.34], [-0.73, 1.28, 27.16], [-4.45, 2.57, 24.94], [-0.75, 1.27, 22.81], [-4.46, 2.57, 20.62], [-2.96, 2.57, 31.47], [-2.22, 1.28, 29.34], [-2.96, 2.57, 27.16], [-2.22, 1.28, 24.96], [-2.96, 2.58, 22.81], [-2.3, 1.31, 20.61], [-2.96, -0.01, 31.47], [-2.22, 3.86, 29.34], [-2.96, -0.0, 27.16], [-2.22, 3.86, 24.96], [-2.97, -0.01, 22.78], [-2.16, -1.26, 20.6]], "largest_force_eV_per_A": 0.074}, "run_times": ["structure search with the learned potential PET-MAD and D3 (48 atoms): 98 s on 16 vCPUs (AMD EPYC).", "r²SCAN+rVV10 relaxation of a slab in our DFT code, 3 runs (24 to 48 atoms): 42 to 73 s each on 16 vCPUs (AMD EPYC, Intel Xeon).", "r²SCAN+rVV10 single point of a slab in our DFT code, 3 runs (24 to 48 atoms): 20 to 98 s each on 16 vCPUs (AMD EPYC)."]}